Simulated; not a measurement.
{"material": "amorphous Si₀.₆Ta₀.₄O₁.₆N₀.₄ on monolayer MoTe₂", "family": "amorphous insulators on monolayer channels", "design": {"channel": "MoTe2", "host": "Si", "guest": "Ta", "share": 0.4, "nitrogen": 0.2}, "what": "one periodic stack of amorphous Si₀.₆Ta₀.₄O₁.₆N₀.₄ and monolayer MoTe₂, with two interfaces", "formula": "Mo12Ta20H8N20O84Si30Te24", "method": "A stack is periodic, with one perfect trigonal prismatic sheet of 12 formula units between the two faces of a film of the insulator. The film was melted and quenched alone by the learned potential PET-MAD, with every mass set to 25 u, and four hydrogens on each face, which extra anions balance (two H₂O in an oxide). Restraints kept it within 21 Å, the anions apart, and each hydrogen on an anion near its face. That potential, with D3's dispersion, laid the sheet on the film and set the stack's height. Then r²SCAN+rVV10 relaxed its atoms for up to about eight steps at Γ, and r²SCAN at one other k-point lined up the sheet and the film's middle by the potentials at their atoms. The insulator's edges are medians over 6 cells of the glass alone, which PET-MAD quenched and r²SCAN relaxed. They are from PBE0 with 1/ε∞ of exact exchange, in one snapshot of PET-MAD's zero-point and 300 K vibrations. The sheet is cut from the 2H crystal, as r²SCAN+rVV10 relaxes that. Its edges are the free sheet's in HSE06, each moved as spin–orbit coupling moves r²SCAN's. The code is our DFT code, but for the crystal, the spin–orbit shifts and the glass's ε∞, which are VASP's.", "check_against_measurements": {"summary": "This method failed its check, against 20 barriers for holes by photoemission on MoS₂ and WS₂ of one or more layers. A change of insulator was 1.31 eV off (root mean square), where 0.5 was allowed and predicting no change gives 1.28. The values were 1.0 eV off, and the worst, one each of TiO₂ and ZnO, 2.5 eV. Three changes of channel on silica were 0.95 eV off, against 0.57. Six conduction edges by internal photoemission were from 0.4 eV too low to 1.4 eV too high. These figures are from before hydrogen was tethered to the anions in the melt. The channel's gap, which the barrier for electrons subtracts, is unchecked, as are the density, the permittivity and the bonds.", "properties": {}}, "caveats": ["The barriers rest on the dipoles of the film's faces, which the potential and the assumed amount of hydrogen set, and the standard errors leave that out. The potential feels no long-range field, and nothing keeps a film unpolarised. So a stack's barriers are for the film's middle, between faces whose own can differ by 2 eV. An insulator that is grown on a sheet may meet it quite differently, and its screening of the sheet's gap isn't included.", "A stack has a gap if r²SCAN gives it over 0.3 eV at its one k-point. The others are averaged in, and the mean is unsound if they are the majority.", "By our own rule, a cell is partly crystallised if its cations' strongest Bragg peak is over half a perfect crystal's. Glassy ones have 0.15 to 0.4 of it, and some lie between.", "The hybrid's gaps of these glasses can miss those of real films by about 2 eV either way. Silica's is 9.9 eV against a measured 8.9 (Afanas'ev and Stesmans, 2000).", "The quick quench leaves defects in some films, such as molecules of water, or silicon with under four anions."], "against_photoemission": "This very pair wasn't compared. In the check's SiO₂ on multilayer MoTe₂, the insulator's conduction edge over the channel's valence edge is 0.28 eV below one group's measured value. Nitrogen moves the valence edge, and this design may miss by another amount.", "this_stack": {"electron_barrier_ev": 1.194, "hole_barrier_ev": 2.905, "r2scan_gap_at_one_k_point_ev": 1.436}, "mean_of_all_stacks": {"electron_barrier_ev": 0.957, "hole_barrier_ev": 3.138, "percent_with_a_gap": 93.75}, "partly_crystallised": false, "strongest_bragg_peak_of_the_cations": 0.151, "closest_pair_across_without_hydrogen": {"atoms": "Te–O", "angstrom": 2.95}, "hydrogens_on_no_anion": 0, "oxygens_with_two_or_more_hydrogens": 0, "silicons_with_under_four_anions": 1, "quench_ps": 13.8, "structure_from_learned_potential": {"lattice_angstrom": [[12.271, 0.0, 0.0], [-6.135, 10.627, 0.0], [0.0, 0.0, 28.042]], "sites_fractional": [["Mo", 0.1546, 0.6554, 0.0617], ["Te", 0.82, 0.3223, 0.997], ["Te", 0.822, 0.3212, 0.1256], ["Mo", 0.3212, 0.9892, 0.0613], ["Te", 0.9878, 0.6555, 0.9984], ["Te", 0.9881, 0.6544, 0.1263], ["Mo", 0.1559, 0.1539, 0.0614], ["Te", 0.8187, 0.8183, 0.9999], ["Te", 0.8206, 0.8211, 0.1273], ["Mo", 0.3208, 0.4867, 0.063], ["Te", 0.9842, 0.149, 0.9988], ["Te", 0.9892, 0.1567, 0.1243], ["Mo", 0.4871, 0.8211, 0.0627], ["Te", 0.1565, 0.4888, 0.9977], ["Te", 0.1524, 0.4874, 0.1258], ["Mo", 0.4877, 0.3211, 0.0632], ["Te", 0.1529, 0.9851, 0.9977], ["Te", 0.1555, 0.9887, 0.1262], ["Mo", 0.6529, 0.6534, 0.0638], ["Te", 0.3227, 0.3219, 0.9982], ["Te", 0.3204, 0.3193, 0.1271], ["Mo", 0.8177, 0.9855, 0.0632], ["Te", 0.4868, 0.6531, 0.9996], ["Te", 0.4864, 0.6543, 0.1272], ["Mo", 0.6551, 0.1548, 0.0619], ["Te", 0.322, 0.8216, 0.9976], ["Te", 0.3195, 0.8238, 0.1248], ["Mo", 0.8211, 0.4881, 0.0622], ["Te", 0.4886, 0.1565, 0.9982], ["Te", 0.4889, 0.1532, 0.1261], ["Mo", 0.9879, 0.8216, 0.0631], ["Te", 0.6525, 0.4877, 0.9993], ["Te", 0.6554, 0.4873, 0.1272], ["Mo", 0.9868, 0.3221, 0.0607], ["Te", 0.6529, 0.986, 0.9983], ["Te", 0.6532, 0.9882, 0.1269], ["Si", 0.3289, 0.4831, 0.8277], ["O", 0.5433, 0.9157, 0.6123], ["O", 0.3595, 0.4535, 0.665], ["Ta", 0.6296, 0.1627, 0.4731], ["O", 0.8042, 0.0374, 0.8826], ["N", 0.1336, 0.0913, 0.2704], ["Si", 0.0105, 0.1716, 0.6834], ["O", 0.8465, 0.9878, 0.409], ["O", 0.8612, 0.9368, 0.5772], ["N", 0.1033, 0.1681, 0.6417], ["O", 0.607, 0.2906, 0.4408], ["O", 0.3013, 0.4989, 0.4549], ["O", 0.1346, 0.774, 0.5799], ["Ta", 0.5389, 0.5023, 0.3439], ["O", 0.3968, 0.1804, 0.2429], ["O", 0.2563, 0.9237, 0.7877], ["Si", 0.411, 0.0767, 0.3831], ["O", 0.1028, 0.0483, 0.3669], ["Si", 0.0034, 0.3977, 0.6442], ["O", 0.7783, 0.6702, 0.7291], ["O", 0.4158, 0.4427, 0.7974], ["O", 0.6019, 0.8452, 0.2463], ["O", 0.82, 0.7108, 0.6147], ["N", 0.774, 0.4841, 0.6604], ["N", 0.4696, 0.9673, 0.2597], ["Si", 0.7906, 0.2523, 0.5753], ["O", 0.6508, 0.6926, 0.8973], ["O", 0.3164, 0.2316, 0.3344], ["O", 0.7504, 0.6644, 0.8203], ["O", 0.6602, 0.204, 0.6068], ["Si", 0.5649, 0.8287, 0.5748], ["Ta", 0.5165, 0.1332, 0.2713], ["Ta", 0.0547, 0.3479, 0.2885], ["N", 0.9, 0.8601, 0.8828], ["O", 0.7025, 0.7452, 0.4279], ["O", 0.187, 0.5205, 0.2773], ["Si", 0.001, 0.508, 0.7413], ["O", 0.9085, 0.3554, 0.3078], ["O", 0.3096, 0.9348, 0.3622], ["O", 0.5698, 0.6679, 0.7112], ["O", 0.4398, 0.0562, 0.8802], ["O", 0.1678, 0.7855, 0.4449], ["O", 0.7508, 0.2698, 0.5214], ["Si", 0.7782, 0.7831, 0.5773], ["O", 0.7833, 0.8844, 0.7759], ["Ta", 0.3774, 0.656, 0.4888], ["Si", 0.6121, 0.4217, 0.426], ["O", 0.6718, 0.1409, 0.8543], ["Ta", 0.7531, 0.9599, 0.2781], ["O", 0.2856, 0.5696, 0.7995], ["N", 0.2129, 0.2832, 0.4068], ["O", 0.4066, 0.736, 0.3041], ["N", 0.1928, 0.3457, 0.8406], ["Ta", 0.3124, 0.8341, 0.4129], ["Ta", 0.4377, 0.2977, 0.7854], ["O", 0.9368, 0.2695, 0.2358], ["O", 0.3666, 0.7296, 0.2152], ["O", 0.1508, 0.4567, 0.6264], ["O", 0.3715, 0.7875, 0.7581], ["Ta", 0.2306, 0.0098, 0.7332], ["O", 0.1279, 0.6375, 0.7583], ["N", 0.6806, 0.2445, 0.2502], ["O", 0.4356, 0.7412, 0.5476], ["Si", 0.1875, 0.2062, 0.856], ["O", 0.6575, 0.4556, 0.3691], ["O", 0.3988, 0.6475, 0.6298], ["O", 0.3643, 0.9766, 0.7119], ["N", 0.0378, 0.1059, 0.8288], ["N", 0.6939, 0.5362, 0.4681], ["O", 0.0633, 0.2061, 0.7416], ["O", 0.8207, 0.1358, 0.5753], ["Si", 0.8562, 0.1004, 0.4426], ["O", 0.537, 0.2351, 0.8147], ["O", 0.2459, 0.6826, 0.3783], ["Si", 0.5324, 0.6926, 0.8705], ["Ta", 0.9489, 0.0203, 0.7646], ["O", 0.6529, 0.8878, 0.3412], ["N", 0.7267, 0.1126, 0.4434], ["N", 0.7674, 0.7173, 0.5231], ["O", 0.9731, 0.2316, 0.4216], ["N", 0.9334, 0.2868, 0.859], ["Ta", 0.681, 0.714, 0.769], ["O", 0.1212, 0.4206, 0.3593], ["Si", 0.3434, 0.4317, 0.414], ["Ta", 0.3071, 0.25, 0.27], ["Ta", 0.1261, 0.7327, 0.5136], ["Ta", 0.2857, 0.5907, 0.3351], ["Ta", 0.7561, 0.8424, 0.37], ["O", 0.2127, 0.6424, 0.5065], ["O", 0.5959, 0.5219, 0.6196], ["O", 0.3302, 0.1321, 0.4094], ["O", 0.9126, 0.3727, 0.5984], ["N", 0.3809, 0.5218, 0.3611], ["Si", 0.8173, 0.0219, 0.5455], ["Si", 0.6638, 0.6616, 0.4755], ["O", 0.4626, 0.4205, 0.2849], ["O", 0.8156, 0.6096, 0.9019], ["Ta", 0.7511, 0.5026, 0.7246], ["O", 0.5258, 0.6382, 0.4902], ["Si", 0.8105, 0.2504, 0.2687], ["O", 0.8528, 0.1311, 0.7945], ["O", 0.5575, 0.7072, 0.8133], ["O", 0.5273, 0.0488, 0.5245], ["Si", 0.377, 0.9206, 0.7632], ["N", 0.3209, 0.1819, 0.7426], ["O", 0.4231, 0.7852, 0.4458], ["O", 0.8998, 0.0298, 0.7001], ["O", 0.0357, 0.4045, 0.7647], ["O", 0.9495, 0.6433, 0.5033], ["Si", 0.4606, 0.8272, 0.2562], ["O", 0.4027, 0.5581, 0.8763], ["Si", 0.0314, 0.0592, 0.3181], ["Si", 0.1236, 0.0518, 0.6318], ["N", 0.0417, 0.2054, 0.3271], ["O", 0.6694, 0.9157, 0.5353], ["O", 0.9568, 0.2638, 0.6704], ["Si", 0.783, 0.7089, 0.8756], ["Si", 0.7452, 0.5516, 0.6162], ["O", 0.6312, 0.7515, 0.5999], ["Si", 0.0824, 0.2813, 0.3827], ["O", 0.3169, 0.2139, 0.8423], ["Ta", 0.0341, 0.2851, 0.804], ["O", 0.5112, 0.8028, 0.8924], ["O", 0.4608, 0.0247, 0.4274], ["O", 0.6581, 0.6702, 0.3367], ["N", 0.3548, 0.014, 0.6021], ["O", 0.7659, 0.1112, 0.2937], ["Si", 0.2197, 0.932, 0.5734], ["O", 0.765, 0.51, 0.5627], ["Si", 0.2622, 0.6426, 0.7566], ["O", 0.8581, 0.021, 0.2236], ["O", 0.8924, 0.0729, 0.4961], ["Si", 0.8029, 0.1453, 0.8479], ["N", 0.8671, 0.487, 0.7619], ["Ta", 0.9548, 0.0261, 0.8903], ["Si", 0.5351, 0.1112, 0.835], ["Si", 0.2785, 0.5281, 0.6565], ["O", 0.1311, 0.9972, 0.5809], ["O", 0.1514, 0.9744, 0.6707], ["Si", 0.2359, 0.1684, 0.3834], ["O", 0.2627, 0.5745, 0.7076], ["Ta", 0.5172, 0.5974, 0.6516], ["N", 0.478, 0.4282, 0.4142], ["O", 0.0076, 0.4946, 0.6833], ["O", 0.2278, 0.9155, 0.5153], ["O", 0.5022, 0.1546, 0.3396], ["O", 0.1345, 0.144, 0.9088], ["Ta", 0.5151, 0.0472, 0.5905], ["N", 0.8801, 0.9314, 0.3153], ["O", 0.504, 0.0101, 0.7925], ["O", 0.5778, 0.4058, 0.7454], ["Si", 0.8, 0.5942, 0.5148], ["O", 0.0542, 0.957, 0.7565], ["O", 0.2127, 0.3385, 0.2465], ["H", 0.2646, 0.4248, 0.2362], ["H", 0.9086, 0.1101, 0.2159], ["H", 0.1137, 0.0196, 0.2475], ["H", 0.2897, 0.6614, 0.2281], ["H", 0.9583, 0.339, 0.889], ["H", 0.3711, 0.073, 0.8778], ["H", 0.5833, 0.8864, 0.8914], ["H", 0.8332, 0.5604, 0.8798]]}, "structure_after_r2scan": {"lattice_angstrom": [[12.271, 0.0, 0.0], [-6.135, 10.627, 0.0], [0.0, 0.0, 28.042]], "sites_fractional": [["Mo", 0.1289, 0.608, 0.0601], ["Te", 0.7919, 0.2775, 0.9957], ["Te", 0.7969, 0.2769, 0.1249], ["Mo", 0.2915, 0.9431, 0.0604], ["Te", 0.9607, 0.6107, 0.9983], ["Te", 0.9617, 0.6091, 0.1246], ["Mo", 0.1337, 0.1086, 0.06], ["Te", 0.7911, 0.7722, 0.0005], ["Te", 0.7945, 0.7765, 0.1273], ["Mo", 0.2896, 0.4391, 0.062], ["Te", 0.9573, 0.1021, 0.9982], ["Te", 0.9642, 0.1138, 0.1206], ["Mo", 0.4609, 0.7799, 0.0622], ["Te", 0.1307, 0.4446, 0.9948], ["Te", 0.1245, 0.4423, 0.1253], ["Mo", 0.4633, 0.2793, 0.063], ["Te", 0.1275, 0.9413, 0.9953], ["Te", 0.1299, 0.9453, 0.1263], ["Mo", 0.6272, 0.606, 0.0639], ["Te", 0.2995, 0.2787, 0.9973], ["Te", 0.294, 0.2747, 0.1265], ["Mo", 0.7872, 0.938, 0.0624], ["Te", 0.4604, 0.6089, 0.0001], ["Te", 0.4575, 0.6088, 0.1261], ["Mo", 0.6313, 0.1091, 0.0613], ["Te", 0.2955, 0.7776, 0.9963], ["Te", 0.2898, 0.7773, 0.1237], ["Mo", 0.7905, 0.441, 0.0614], ["Te", 0.4632, 0.1125, 0.998], ["Te", 0.4624, 0.108, 0.1249], ["Mo", 0.9635, 0.7807, 0.0623], ["Te", 0.625, 0.4428, 0.9976], ["Te", 0.6287, 0.4414, 0.1282], ["Mo", 0.9619, 0.2817, 0.0587], ["Te", 0.6258, 0.9415, 0.9969], ["Te", 0.6264, 0.9436, 0.1274], ["Si", 0.3254, 0.4804, 0.8266], ["O", 0.5436, 0.9217, 0.6122], ["O", 0.3657, 0.4583, 0.663], ["Ta", 0.6365, 0.1778, 0.4743], ["O", 0.7997, 0.0342, 0.88], ["N", 0.1448, 0.1132, 0.2704], ["Si", 0.0146, 0.1788, 0.6838], ["O", 0.8566, 0.0105, 0.4093], ["O", 0.8662, 0.949, 0.5784], ["N", 0.1109, 0.1822, 0.642], ["O", 0.6153, 0.3067, 0.4419], ["O", 0.312, 0.5155, 0.4563], ["O", 0.1451, 0.7973, 0.5776], ["Ta", 0.5496, 0.5218, 0.3445], ["O", 0.4099, 0.1976, 0.2436], ["O", 0.2658, 0.9294, 0.7841], ["Si", 0.4242, 0.0951, 0.385], ["O", 0.1156, 0.0658, 0.367], ["Si", 0.0086, 0.405, 0.6452], ["O", 0.7852, 0.676, 0.7328], ["O", 0.4074, 0.4399, 0.7931], ["O", 0.6082, 0.855, 0.2499], ["O", 0.8276, 0.7235, 0.6166], ["N", 0.7818, 0.4968, 0.6622], ["N", 0.4836, 0.9862, 0.2634], ["Si", 0.7955, 0.2654, 0.5762], ["O", 0.6452, 0.7007, 0.899], ["O", 0.3278, 0.2494, 0.334], ["O", 0.751, 0.6712, 0.8236], ["O", 0.6672, 0.2197, 0.6084], ["Si", 0.5692, 0.836, 0.5759], ["Ta", 0.5292, 0.1516, 0.2735], ["Ta", 0.0664, 0.3658, 0.2893], ["N", 0.8991, 0.8622, 0.8873], ["O", 0.7456, 0.7678, 0.4279], ["O", 0.1935, 0.5414, 0.2808], ["Si", 0.0041, 0.5142, 0.7418], ["O", 0.9186, 0.3681, 0.3105], ["O", 0.3232, 0.9526, 0.3639], ["O", 0.5758, 0.6704, 0.7122], ["O", 0.432, 0.0293, 0.8718], ["O", 0.1684, 0.809, 0.4434], ["O", 0.7578, 0.2859, 0.5226], ["Si", 0.7847, 0.795, 0.5793], ["O", 0.7878, 0.8895, 0.7764], ["Ta", 0.3938, 0.6771, 0.4863], ["Si", 0.6217, 0.4379, 0.4266], ["O", 0.6671, 0.1378, 0.8517], ["Ta", 0.7617, 0.9728, 0.2785], ["O", 0.2872, 0.5761, 0.8021], ["N", 0.2245, 0.3007, 0.4072], ["O", 0.4128, 0.755, 0.3079], ["N", 0.1884, 0.3457, 0.8401], ["Ta", 0.318, 0.8514, 0.4154], ["Ta", 0.4333, 0.2958, 0.7837], ["O", 0.9507, 0.2905, 0.2372], ["O", 0.3792, 0.7488, 0.218], ["O", 0.1556, 0.4629, 0.6273], ["O", 0.3759, 0.7886, 0.7547], ["Ta", 0.2327, 0.0105, 0.7295], ["O", 0.1326, 0.6433, 0.7581], ["N", 0.6928, 0.2631, 0.2528], ["O", 0.443, 0.7387, 0.5486], ["Si", 0.1817, 0.2048, 0.8542], ["O", 0.6659, 0.4724, 0.3698], ["O", 0.4032, 0.6572, 0.6334], ["O", 0.3616, 0.9718, 0.7057], ["N", 0.0341, 0.107, 0.8271], ["N", 0.7042, 0.5508, 0.4692], ["O", 0.0655, 0.2104, 0.7418], ["O", 0.8198, 0.1445, 0.5762], ["Si", 0.8661, 0.1199, 0.4441], ["O", 0.5295, 0.2303, 0.8137], ["O", 0.2517, 0.6967, 0.3831], ["Si", 0.5244, 0.6902, 0.8707], ["Ta", 0.9536, 0.0225, 0.7637], ["O", 0.667, 0.9058, 0.3426], ["N", 0.7359, 0.1313, 0.4446], ["N", 0.7746, 0.7287, 0.5253], ["O", 0.9857, 0.2513, 0.4246], ["N", 0.9288, 0.2848, 0.8593], ["Ta", 0.6844, 0.719, 0.7714], ["O", 0.133, 0.4384, 0.3616], ["Si", 0.3545, 0.4492, 0.4149], ["Ta", 0.3216, 0.2694, 0.2692], ["Ta", 0.1359, 0.7526, 0.5115], ["Ta", 0.2928, 0.6085, 0.3382], ["Ta", 0.7744, 0.8645, 0.3705], ["O", 0.2295, 0.6708, 0.5032], ["O", 0.6034, 0.5328, 0.6191], ["O", 0.3415, 0.1504, 0.4098], ["O", 0.9199, 0.3833, 0.5989], ["N", 0.3924, 0.5408, 0.3626], ["Si", 0.8205, 0.0324, 0.5465], ["Si", 0.684, 0.6825, 0.4742], ["O", 0.4735, 0.4383, 0.2852], ["O", 0.7973, 0.6069, 0.9066], ["Ta", 0.7529, 0.508, 0.7265], ["O", 0.5465, 0.6692, 0.4815], ["Si", 0.8229, 0.2666, 0.2699], ["O", 0.8522, 0.1357, 0.793], ["O", 0.558, 0.7122, 0.814], ["O", 0.54, 0.0613, 0.5262], ["Si", 0.382, 0.9225, 0.7572], ["N", 0.3251, 0.1826, 0.7376], ["O", 0.4391, 0.8125, 0.4461], ["O", 0.906, 0.0351, 0.6989], ["O", 0.0379, 0.4098, 0.7648], ["O", 0.9577, 0.657, 0.5042], ["Si", 0.4705, 0.8439, 0.2595], ["O", 0.4039, 0.5486, 0.8749], ["Si", 0.0443, 0.0791, 0.3186], ["Si", 0.1327, 0.0676, 0.6301], ["N", 0.0518, 0.2229, 0.3292], ["O", 0.6735, 0.9234, 0.536], ["O", 0.9588, 0.2699, 0.6709], ["Si", 0.7771, 0.7132, 0.8796], ["Si", 0.7532, 0.564, 0.6179], ["O", 0.6383, 0.7629, 0.6019], ["Si", 0.0925, 0.2984, 0.3844], ["O", 0.3092, 0.2121, 0.8377], ["Ta", 0.0307, 0.2867, 0.8035], ["O", 0.4818, 0.7854, 0.8922], ["O", 0.471, 0.0443, 0.4302], ["O", 0.6671, 0.6894, 0.3378], ["N", 0.3669, 0.0353, 0.6008], ["O", 0.7785, 0.1259, 0.2933], ["Si", 0.2328, 0.9543, 0.5711], ["O", 0.7752, 0.523, 0.5645], ["Si", 0.2649, 0.6441, 0.757], ["O", 0.8628, 0.0175, 0.2242], ["O", 0.897, 0.0863, 0.4975], ["Si", 0.7996, 0.1446, 0.8466], ["N", 0.8701, 0.4923, 0.763], ["Ta", 0.9503, 0.0277, 0.8917], ["Si", 0.5323, 0.1056, 0.8296], ["Si", 0.2834, 0.5321, 0.6577], ["O", 0.1462, 0.0222, 0.5778], ["O", 0.1524, 0.9801, 0.6669], ["Si", 0.2483, 0.187, 0.3831], ["O", 0.2635, 0.5662, 0.7105], ["Ta", 0.5231, 0.6049, 0.6523], ["N", 0.4891, 0.4465, 0.4149], ["O", 0.0124, 0.5025, 0.6838], ["O", 0.2447, 0.9373, 0.5134], ["O", 0.5167, 0.1734, 0.342], ["O", 0.1316, 0.1446, 0.9072], ["Ta", 0.5248, 0.0608, 0.592], ["N", 0.8939, 0.9496, 0.3165], ["O", 0.5133, 0.0184, 0.7832], ["O", 0.5803, 0.4094, 0.7471], ["Si", 0.8086, 0.6062, 0.5165], ["O", 0.06, 0.9602, 0.7553], ["O", 0.2261, 0.3613, 0.2495], ["H", 0.2774, 0.4452, 0.2366], ["H", 0.9424, 0.0791, 0.2105], ["H", 0.1323, 0.0404, 0.2493], ["H", 0.2958, 0.687, 0.2284], ["H", 0.9526, 0.3377, 0.8892], ["H", 0.3462, 0.0076, 0.8652], ["H", 0.5396, 0.8745, 0.8916], ["H", 0.836, 0.5708, 0.8872]]}, "definitions": "The barrier for holes is the channel's valence edge less the insulator's, and that for electrons is the insulator's conduction edge less the channel's. By our own rule, the glass's valence edge passes over one filled level for every 20 anions, which in oxides usually puts it 0.2 to 0.7 eV under the highest, and with nitrogen can put it further. Its conduction edge passes over up to as many empty levels that are spread over fewer than ten atoms.", "run_times": ["r²SCAN and HSE06 on the channel in our DFT code, 2 runs (3 to 12 atoms): 17 to 235 s each on 16 vCPUs (AMD EPYC, Intel Xeon).", "melt, quench and vibrations of the glass with PET-MAD, 6 runs (105 atoms): 845 to 952 s each on 4 vCPUs (Intel Xeon).", "r²SCAN relaxation of the glass in our DFT code, 6 runs (105 atoms): 141 to 367 s each on 16 vCPUs (AMD EPYC, Intel Xeon).", "levels of the glass in our DFT code, once with HSE06 and twice with dielectric-dependent PBE0, 6 runs (105 atoms): 187 to 433 s each on 16 vCPUs (AMD EPYC, Intel Xeon).", "melt and quench of the film with PET-MAD, 16 runs (162 atoms): 2,442 to 3,248 s each on 4 vCPUs (AMD EPYC).", "relaxation of the sheet on the film with PET-MAD and D3, 16 runs (198 atoms): 333 to 951 s each on 4 vCPUs (AMD EPYC, Intel Xeon).", "r²SCAN+rVV10 relaxation of the stack in our DFT code, 16 runs (198 atoms): 106 to 210 s each on 16 vCPUs (AMD EPYC, Intel Xeon)."]}